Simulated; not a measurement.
{"material": "Pnma SrNbO₃(010) on Fm-3m Rh₂P(100)", "family": "joints between two conductors", "design": {"substrate": "Rh2P", "film": "SrNbO3", "fit": 1}, "method": "One abrupt interface between two stoichiometric slabs in vacuum, at 0 K, with the film strained to the substrate. Indices are on the axes of each space group's standard setting. Each crystal was relaxed beforehand in r²SCAN+rVV10 in VASP. The learned potential PET-MAD ranked its faces and endings, and with D3 chose the arrangement, and but for magnetic metals and some other magnets set the film's thinning and inner displacements and each slab's far face, which DFT holds as they are. r²SCAN+rVV10 in our DFT code (PAW, 480 eV, dipole correction) relaxed up to 6 Å on each side of the interface, and the same atoms of each slab alone, for up to three pairs of endings. The values are those of the pair with the highest work of separation less the cost of its two cuts, which is the potential's less what the bare slabs gain in DFT.", "check_against_measurements": {"summary": "The works were compared with published values for 30 pairs. The 6 pairs of solid elements, whose values rest on estimated surface energies, were 0.27 J/m² off (root mean square), but the 24 of a metal on a carbide, nitride or boride, mostly measured as liquid drops and then raised by 28% (the median by which the solid metals' calculated surface energies exceed their liquids' measured surface tensions), were 1.3 J/m² too high on average, and their differences hardly beat predicting none (1.15 against 1.26 J/m²). The work functions of 41 faces, nearly all of elements, were 0.31 eV off, and 0.11 eV too low on average. Works between other compounds, and the distance, are unchecked. About a fifth of the library was added after this comparison: most of its magnets, ordered alloys and semimetals, every crystal of over 24 atoms, and those with Pr, Nd or a noble gas.", "properties": {"work of separation": {"bar": "missed, with an error in a change of 1.18 J/m², against a bar of 0.45 and 1.44 for predicting no change", "least_change_taken_as_resolved": "1.45 J/m²"}, "contact potential": {"bar": "missed, with an error in a change of 0.41 eV, against a bar of 0.30 and 0.82 for predicting no change", "least_change_taken_as_resolved": "0.45 eV"}}}, "warnings": ["SrNbO₃ is taken to have no magnetic order, and so has no spin here, whether or not r²SCAN would give it a moment.", "Nothing tests how far the two crystals would react in time, or whether this interface could be grown. Other faces, endings or oxygen contents can give very different values."], "caution": "Some of these results are doubtful; see the notes after them.", "substrate": {"formula": "Rh2P", "space_group": "Fm-3m", "lattice_lengths_A": [5.498, 5.498, 5.498], "face": "(100)", "cells_in_the_ending": 1, "outer_planes_before_relaxing": "Rh₂, P at 1.4 Å, Rh₂ at 2.7 Å", "on_the_relaxed_bare_face": "each element's outermost atom lies at a depth of 0.0 Å for Rh and 1.2 Å for P", "bare_work_function_eV": 4.7}, "film": {"formula": "SrNbO3", "space_group": "Pnma", "lattice_lengths_A": [5.676, 8.051, 5.684], "face": "(010)", "cells_in_the_ending": 1, "outer_planes_before_relaxing": "Nb₂O₄, Sr₂O₂ at 2.1 Å", "on_the_relaxed_bare_face": "each element's outermost atom lies at a depth of 0.0 Å for O, 0.1 Å for Nb and 1.9 Å for Sr", "note": "The lattice lengths are the unstrained crystal's, and the bare levels the strained film's.", "bare_work_function_eV": 1.78}, "fit": "1 cell of SrNbO₃(010) on 2 of Rh₂P(100), with [001] along [001], in 30.2 Å² and 60 atoms; the film is strained by −3.1% and −3.3% in the plane and +2.7% along its normal", "values": {"work_of_separation_J_per_m2": 3.91, "shortest_distance_across_A": 2.27, "contact_potential_eV": -2.93}, "standard_errors": {}, "definitions": {"work_of_separation_J_per_m2": "The energy to part the interface into two relaxed slabs, with the film still strained.", "shortest_distance_across_A": "The shortest distance between an atom of the substrate and one of the film.", "contact_potential_eV": "The film's work function less the substrate's, on the bare faces that join."}, "search": ["the learned potential PET-MAD, with D3's dispersion, relaxed 32 placings of 4 pairs of endings, and has a work of separation of 4.14 J/m² for this one", "Rh₂P ends, before relaxing and in one cell of its face, in Rh₂, P at 1.4 Å, Rh₂ at 2.7 Å", "SrNbO₃ ends, before relaxing and in one cell of its face, in Nb₂O₄, Sr₂O₂ at 2.1 Å"], "other_endings": [], "bonding": "shortest distance across 2.27 Å (O–Rh, the film's atom first); contacts within 1.17 times their covalent radii and 0.7 Å of both atoms' shortest: O–Rh 13.2 per nm² at 2.27–2.32 Å, Nb–Rh 26.5 per nm² at 2.67–2.68 Å", "structure": {"cell_A": [[3.888, 3.888, 0.0], [-3.888, 3.888, 0.0], [0.0, 0.0, 38.4]], "symbols": "P Rh Rh P Rh Rh P Rh Rh P Rh Rh P Rh Rh P Rh Rh P Rh Rh P Rh Rh P Rh Rh P Rh Rh Sr Sr O O O O Nb Nb O O Sr Sr O O O O Nb Nb O O Sr Sr O O O O Nb Nb O O", "substrate_atoms": 30, "positions_from_the_learned_potential_A": [[1.94, 1.94, 6.99], [0.0, 1.94, 8.2], [1.95, 3.89, 8.2], [-3.89, 3.89, 9.58], [-1.94, 3.89, 10.95], [-0.0, 1.94, 10.95], [1.94, 1.94, 12.31], [-0.0, 1.94, 13.68], [-1.94, 3.89, 13.68], [0.0, 0.0, 15.03], [-1.94, 3.89, 16.41], [0.0, 5.83, 16.41], [-1.94, 5.83, 17.75], [0.0, 1.94, 19.09], [-1.94, 3.88, 19.09], [-1.94, 1.94, 6.99], [0.0, 5.83, 8.2], [-1.94, 3.89, 8.2], [0.0, 3.89, 9.58], [1.94, 3.89, 10.95], [-0.0, 5.83, 10.95], [1.94, 5.83, 12.31], [0.0, 5.83, 13.68], [1.94, 3.89, 13.68], [0.0, 3.89, 15.03], [1.95, 3.89, 16.41], [0.0, 1.94, 16.41], [-1.94, 1.94, 17.75], [0.0, 5.83, 19.09], [1.95, 3.89, 19.09], [1.92, 5.85, 31.36], [1.94, 1.99, 31.36], [-0.04, 7.7, 31.41], [0.08, 3.92, 31.41], [-1.93, 4.32, 29.4], [-0.42, 1.94, 29.39], [0.01, 3.89, 29.36], [-3.88, 3.89, 29.36], [1.95, 3.46, 29.28], [0.44, 5.83, 29.29], [1.98, 5.78, 27.25], [-1.9, 5.79, 27.25], [-3.82, 3.94, 27.28], [-0.06, 3.85, 27.28], [0.38, 5.83, 25.27], [1.96, 3.52, 25.28], [-3.87, 3.89, 25.19], [0.01, 3.88, 25.19], [-0.36, 1.94, 25.2], [-1.93, 4.26, 25.19], [-1.94, 1.94, 23.04], [-1.94, 5.84, 23.04], [-0.01, 7.75, 23.2], [0.04, 3.9, 23.2], [-1.93, 3.87, 21.35], [0.02, 1.94, 21.34], [0.01, 3.88, 20.97], [-3.88, 3.88, 20.97], [1.95, 3.9, 21.32], [-0.01, 5.83, 21.33]], "relaxed_positions_A": [[1.94, 1.94, 6.99], [0.0, 1.94, 8.2], [1.95, 3.89, 8.2], [-3.89, 3.89, 9.58], [-1.94, 3.89, 10.95], [-0.0, 1.94, 10.95], [1.94, 1.94, 12.31], [0.0, 1.94, 13.68], [-1.94, 3.89, 13.68], [0.0, -0.0, 15.04], [-1.94, 3.89, 16.42], [0.0, 5.83, 16.42], [-1.94, 5.83, 17.8], [0.01, 1.94, 19.11], [-1.94, 3.88, 19.11], [-1.94, 1.94, 6.99], [0.0, 5.83, 8.2], [-1.94, 3.89, 8.2], [0.0, 3.89, 9.58], [1.94, 3.89, 10.95], [-0.0, 5.83, 10.95], [1.94, 5.83, 12.31], [0.0, 5.83, 13.68], [1.94, 3.89, 13.68], [0.0, 3.89, 15.04], [1.95, 3.89, 16.42], [0.0, 1.94, 16.42], [-1.94, 1.94, 17.8], [0.0, 5.83, 19.11], [1.95, 3.89, 19.11], [1.91, 5.86, 31.39], [1.94, 2.0, 31.39], [-0.04, 7.71, 31.44], [0.08, 3.92, 31.44], [-1.94, 4.32, 29.44], [-0.42, 1.95, 29.42], [0.0, 3.89, 29.39], [-3.88, 3.89, 29.39], [1.95, 3.46, 29.31], [0.44, 5.83, 29.32], [1.98, 5.78, 27.28], [-1.9, 5.8, 27.28], [-3.83, 3.94, 27.31], [-0.06, 3.85, 27.31], [0.39, 5.83, 25.31], [1.95, 3.51, 25.32], [-3.87, 3.89, 25.22], [0.01, 3.88, 25.22], [-0.38, 1.94, 25.24], [-1.93, 4.27, 25.23], [-1.94, 1.94, 23.06], [-1.93, 5.84, 23.06], [-0.02, 7.74, 23.26], [0.04, 3.91, 23.26], [-1.94, 3.87, 21.42], [0.02, 1.94, 21.42], [0.0, 3.88, 20.95], [-3.88, 3.89, 20.95], [1.95, 3.9, 21.37], [-0.01, 5.83, 21.38]], "largest_force_eV_per_A": 0.02}, "notes_on_the_results": {"warnings": ["In the joined cell, through much of the slab of SrNbO₃, some distances between neighbours have changed by about 0.4 Å beyond any strain, so it may no longer have the structure that is named."]}, "run_times": ["structure search with the learned potential PET-MAD and D3 (60 atoms): 219 s on 16 vCPUs (AMD EPYC).", "r²SCAN+rVV10 relaxation of a slab in our DFT code, 2 runs (30 to 60 atoms): 180 to 725 s each on 16 vCPUs (AMD EPYC).", "r²SCAN+rVV10 single point of a slab in our DFT code, 2 runs (30 to 60 atoms): 41 to 283 s each on 16 vCPUs (AMD EPYC).", "r²SCAN+rVV10 relaxation of a slab in our DFT code (30 atoms): 69 s on 16 vCPUs (AMD EPYC).", "r²SCAN+rVV10 single point of a slab in our DFT code (30 atoms): 65 s on 16 vCPUs (Intel Xeon)."]}